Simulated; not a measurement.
{"formula": "MgPSeS2", "space_group": "C2/m", "property": "point defect", "of": {"defect": "Cl on S's site"}, "method": {"name": "HSE06 supercell at one k-point, with the atoms held where r²SCAN+rVV10 left them after a search in PBEsol, and corrected for its size", "program": "VASP 6.6.1, with our DFT code for the band gap and the permittivities, and pydefect 0.10.1 for the correction"}, "notes": ["Charges from +1 to −1 were calculated, in a supercell of 50 atoms whose images lie 10.6 Å apart. There, at one mean-value k-point, away from Γ, VASP relaxed ten defect structures with PBEsol, and then, with r²SCAN+rVV10, the best at each charge that the defect held. A relaxation stops, often at its first step in the second functional, once it is predicted to gain under 4 meV more in the first or 8 meV in the second, and that gain is counted. One that runs out of steps may have up to 50 meV left. The size correction (after Kumagai and Oba) uses a static permittivity of 4.5 to 9.5 by axis.", "Only the nearest neighbours are listed, so longer bonds may be left out.", "The remaining notes are on the crystal's structure and ground state.", "The gap in r²SCAN+rVV10 is typically 20 to 30% too narrow, by our tests."], "caution": "Some of these results are doubtful; see the notes after them.", "values": {"host_band_gap_eV": 3.45, "stable_charges": [1, 0, -1], "transition_levels": [{"charges": "+1/0", "above_valence_band_eV": 1.57, "below_conduction_band_eV": 1.88}, {"charges": "0/-1", "above_valence_band_eV": 1.71, "below_conduction_band_eV": 1.74}]}, "structure": {"cell": {"a": 6.222, "b": 10.607, "c": 6.987, "beta": 106.26}, "sites": [["Mg", "4g", 0, 0.1696, 0], ["P", "4i", 0.4397, 0, 0.836], ["Se", "4i", 0.2545, 0, 0.2606], ["S", "8j", 0.2409, 0.3385, 0.239]], "relaxed_in": "r²SCAN+rVV10", "starting_structure": "a calculated one from the Open Quantum Materials Database"}, "ground_state": {"method": "r²SCAN+rVV10", "program": "our DFT code", "energy_above_hull_meV_per_atom": 5, "magnetic_order": "none"}, "notes_on_the_results": {"notes": ["VASP then ran HSE06 on three of the defect's structures and on the perfect cell, with the atoms held. Those are the states that were stable in r²SCAN or might become so, and the hybrid hasn't tested any other charge. The valence-band top is the perfect cell's highest level, moved by r²SCAN's step from its k-point to the true top, and the gap of 3.4 eV is HSE06's by our DFT code.", "As the Fermi level rises through the gap, the defect's charge goes from +1 to 0, then −1. (+1/0) lies 1.57 eV above the valence-band top and 1.88 eV below the conduction-band bottom. (0/−1) lies 1.71 eV above the valence-band top and 1.74 eV below the conduction-band bottom.", "Counting from the valence-band top, the study from r²SCAN+rVV10's energies, in the same gap, has (+1/0) at 1.45 eV; (0/−1) at 1.81 eV.", "At a charge of +1, it has 1 P at 2.16 Å, where S had 1 P at 2.03 Å. At a charge of 0, with one unpaired electron and 60% of the atoms' spin on one P and one Cl, it has 2 Mg at 2.46 Å and 1 P at 2.68 Å, where S had 1 P at 2.03 Å and 2 Mg at 2.62 Å, and lies 0.4 Å off the site. At a charge of −1, it has 2 Mg at 2.38 Å and 1 P at 2.87 Å, where S had 1 P at 2.03 Å, and lies 0.7 Å off the site.", "The charge 0 is stable by only 0.07 eV, which is within this method's error, so it may not be stable at all. HSE06 often makes so wide a gap too narrow, by a few tenths of an eV or, in the widest, by over 2 eV, so levels may lie further from one edge or both than is given, and one just inside the true gap may be missed."], "on_the_method": {"known_error": "Twenty donors' levels were 0.13 eV from measured ones on average, but the eight deeper than 0.1 eV were 0.3 off and the worst 1.2."}}, "run_times": {"this_property": ["Our DFT code, r²SCAN single point, 2 runs (10 atoms): 9 s (45 k-points) and 19 s (180 k-points) on 4 vCPUs (AMD EPYC).", "Our DFT code, r²SCAN single point with band energies (10 atoms, 45 k-points, bands at 99 k-points): 7 s on 16 vCPUs (AMD EPYC).", "Our DFT code, r²SCAN single point with band energies, 2 runs (10 atoms, 45 k-points): 10 s (bands at 11 k-points) and 13 s (bands at 33 k-points) on 4 vCPUs (AMD EPYC).", "Our DFT code, HSE06 single point with band energies (10 atoms, 45 k-points, bands at 3 k-points): 38 s on 16 vCPUs (AMD EPYC).", "Our DFT code, r²SCAN single point with band energies (10 atoms, 100 k-points, bands at 4 k-points): 13 s on 4 vCPUs (Intel Xeon).", "Our DFT code, r²SCAN DFPT Γ-point phonons, permittivity and Born charges with their ground state (10 atoms, 84 k-points, further k-points of its own for the field's response): 57 s on 16 vCPUs (Intel Xeon).", "pydefect, finite-size charge corrections, 11 runs: 2 to 3 s each on 4 vCPUs (AMD EPYC), summing to 25 s.", "Its runs, timed or not, include those on the perfect crystal, and the semilocal search for the defect's structures."]}}